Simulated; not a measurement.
{"series": "Fe between the atoms in cubic BN, at each charge, as a scatterer of heat", "what_changes": "the charge", "about": "These values are gathered from the members' own records, and the series may have further members that aren't given here. A pair of members is compared in the methods that have both. The methods disagree on it if two put it in opposite orders, each by more than any stated margin, and it's otherwise too close to tell if one is within that margin. Signs are counted likewise. A percentage is null where the mean size is within the margin. Agreement between methods doesn't show that they're right.", "quantities": [{"quantity": "the thermal resistivity that 1e20 defects per cm³ add at 300 K, in m K/kW", "methods_and_checks": ["Each value is from VASP's force constants in that method, our T-matrix for one defect, and phono3py's Boltzmann equation, with our own sum over the three lowest branches. HSE06 and PBEsol take part of their force constants from r²SCAN, so the three aren't independent. Scattering by free carriers is left out, and for dopants that give them the measured added resistivity is typically four times r²SCAN's. For other impurities r²SCAN's is typically off by a factor of 1.6, either way. Both missed our pass mark of 1.5. Defects nearly always lower the conductivity, so the tally of signs says little here."], "members": [{"member": "a charge of +2", "note": "It's rough in every method, for a reason that its own record gives.", "r²SCAN": 4.22, "HSE06": 4.04, "PBEsol": 5.08}, {"member": "a charge of +1", "note": "It's rough in r²SCAN and HSE06, for a reason that its own record gives.", "r²SCAN": 5.64, "HSE06": 4.18}, {"member": "a charge of −1", "r²SCAN": 3.53, "HSE06": 3.26, "PBEsol": 3.81}], "agreement": {"all methods": {"on_each_member's_sign": {"agree": 3, "disagree": 0}, "on_each_pair's_order": {"agree": 3, "disagree": 0}}, "HSE06 against r²SCAN": {"on_each_member's_sign": {"agree": 3, "disagree": 0}, "on_each_pair's_order": {"agree": 3, "disagree": 0}, "mean_difference": -0.637, "mean_absolute_difference_as_percent_of_the_mean_size": 14.3, "mean_absolute_difference_in_changes_between_members_as_percent_of_their_mean_size": 60.7}, "PBEsol against r²SCAN": {"on_each_member's_sign": {"agree": 2, "disagree": 0}, "on_each_pair's_order": {"agree": 1, "disagree": 0}, "mean_difference": 0.57, "mean_absolute_difference_as_percent_of_the_mean_size": 14.7, "mean_absolute_difference_in_changes_between_members_as_percent_of_their_mean_size": 84.1}}}, {"quantity": "the fall in the conductivity, as a mean over directions, at 300 K with 1e20 defects per cm³, in per cent", "methods_and_checks": ["Each value is from VASP's force constants in that method, our T-matrix for one defect, and phono3py's Boltzmann equation, with our own sum over the three lowest branches. HSE06 and PBEsol take part of their force constants from r²SCAN, so the three aren't independent. Scattering by free carriers is left out, and for dopants that give them the measured added resistivity is typically four times r²SCAN's. For other impurities r²SCAN's is typically off by a factor of 1.6, either way. Both missed our pass mark of 1.5. Defects nearly always lower the conductivity, so the tally of signs says little here."], "members": [{"member": "a charge of +2", "note": "It's rough in every method, for a reason that its own record gives.", "r²SCAN": 76.9, "HSE06": 78.0, "PBEsol": 81.1}, {"member": "a charge of +1", "note": "It's rough in r²SCAN and HSE06, for a reason that its own record gives.", "r²SCAN": 81.6, "HSE06": 78.6}, {"member": "a charge of −1", "r²SCAN": 73.6, "HSE06": 74.1, "PBEsol": 76.3}], "agreement": {"margin": 1.0, "all methods": {"on_each_member's_sign": {"agree": 3, "disagree": 0}, "on_each_pair's_order": {"agree": 2, "disagree": 0, "too_close_to_tell": 1}}, "HSE06 against r²SCAN": {"on_each_member's_sign": {"agree": 3, "disagree": 0}, "on_each_pair's_order": {"agree": 2, "disagree": 0, "too_close_to_tell": 1}, "mean_difference": -0.467, "mean_absolute_difference_as_percent_of_the_mean_size": 2.0, "mean_absolute_difference_in_changes_between_members_as_percent_of_their_mean_size": 51.2}, "PBEsol against r²SCAN": {"on_each_member's_sign": {"agree": 2, "disagree": 0}, "on_each_pair's_order": {"agree": 1, "disagree": 0}, "mean_difference": 3.45, "mean_absolute_difference_as_percent_of_the_mean_size": 4.6, "mean_absolute_difference_in_changes_between_members_as_percent_of_their_mean_size": 45.5}}}]}